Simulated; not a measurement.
{"formula": "BaMnSbF", "space_group": "P4/nmm", "property": "relaxed structure and formation energy", "method": {"name": "r²SCAN+rVV10", "program": "dft", "known_error": "On compounds with a large volume per atom in our tests, it missed measured formation enthalpies by 0.06 eV per atom and volumes by 1.7% on average. Its competing phases and elements may have used any of our builds. Put on one zero, their energies agreed within 0.13 meV per atom in nine of ten, but about one magnetic run in fifty ended in another state."}, "notes": ["A learned potential took the relaxation's first steps, and DFT finished it. No distortion of lower symmetry was looked for, except any that an order of spins or orbitals brings, so the crystal may be unstable against one.", "The values with spin–orbit coupling rest on a further run, with no atom moved and the spins started along c. All the others leave it out.", "The hull is built from a list of measured and predicted phases of these elements, in the same method. Most of those were relaxed by a learned potential and then loosely by DFT, which in a few left the potential's cell as it was.", "In our tests the cohesive energies of 22 transition metals missed by 0.4 eV per atom on average, and a compound carries its elements' errors in proportion.", "Our list of phases has no other structure of this formula, so none was compared.", "Without a U, the gap in r²SCAN+rVV10 of a compound with moments on an open d shell can be several times too narrow.", "With spin–orbit coupling a gap in r²SCAN+rVV10 is usually too narrow, so it needn't be nearer the real one than the gap without.", "r²SCAN+rVV10 can choose the wrong magnetic order, or give one to a crystal that really has none."], "structure": {"origin_choice": 2, "cell": {"a": 4.459, "c": 9.727}, "sites": [["Ba", "2c", 0.25, 0.25, 0.3535], ["Mn", "2a", 0.75, 0.25, 0], ["Sb", "2c", 0.25, 0.25, 0.8338], ["F", "2b", 0.75, 0.25, 0.5]], "relaxed_in": "r²SCAN+rVV10", "before_relaxation": {"source": "a calculated one from the Materials Project", "space_group": "P4/nmm", "origin_choice": 2, "cell": {"a": 4.605, "c": 10.049}, "sites": [["Ba", "2c", 0.25, 0.25, 0.3555], ["Mn", "2a", 0.75, 0.25, 0], ["Sb", "2c", 0.25, 0.25, 0.8276], ["F", "2b", 0.75, 0.25, 0.5]]}}, "values": {"formation_energy_eV_per_atom": -2.101, "energy_above_hull_meV_per_atom": 0, "cohesive_energy_eV_per_atom": 4.44, "band_gap_eV": 1.08, "gap_is_direct": false, "least_direct_gap_eV": 1.11, "density_g_per_cm3": 5.72, "volume_Å3_per_atom": 24.18, "magnetic_order": "antiferromagnetic", "kind_of_order_is_decided_in_this_method": true, "net_moment_μB_per_formula_unit": 0.0, "formation_energy_with_spin_orbit_eV_per_atom": -2.101, "band_gap_with_spin_orbit_eV": 0.98, "dimensions_of_bonding": 3, "is_polar": false, "nearest_neighbours_Å": {"Ba–F": 2.65, "Mn–Sb": 2.75}, "neighbours": {"Ba": "4 F at 2.65 Å and 4 Sb at 3.64 Å", "Mn": "4 Sb at 2.75 Å and 4 Mn at 3.15 Å", "Sb": "4 Mn at 2.75 Å and 4 Ba at 3.64 Å", "F": "4 Ba at 2.65 Å [FBa₄ tetrahedron, angles 107 to 115°]"}, "lowest_mixture_of_other_formulas": [{"formula": "BaMn2Sb2", "space_group": "I4/mmm", "share_of_atoms": 0.5, "formation_energy_eV_per_atom": -0.743, "structure_is_from": "the Materials Project"}, {"formula": "Ba3MnSbF5", "space_group": "P4/nmm", "share_of_atoms": 0.5, "formation_energy_eV_per_atom": -3.371, "structure_is_from": "our own calculations"}], "energy_above_that_mixture_meV_per_atom": -44}, "measured": ["The measured magnetic order is antiferromagnetic, in a G-type pattern, at 4 K, by neutron diffraction, on a powder (Saparov et al., arXiv:1306.5182, 2013).", "The measured ordered moment of its Mn atoms is 3.66 μB, at 4 K, by neutron diffraction, on a powder (Saparov et al., arXiv:1306.5182, 2013).", "The measured Néel temperature is 272 K, by neutron diffraction, on a powder (Saparov et al., arXiv:1306.5182, 2013).", "A real order can be non-collinear, or repeat over a longer distance than any of the few arrangements that are calculated.", "An ordered moment that is measured by neutrons includes the orbital part, and in an antiferromagnet is lowered by zero-point fluctuations of the spins, while a calculated one is the spin within a sphere."], "notes_on_the_results": {"notes": ["Through its 4 F, Ba shares edges with 4 Ba, and corners with 4 Ba (Ba–F–Ba 115°). That count leaves out Mn and Sb.", "The formation energy is relative to bcc Ba, antiferromagnetic δ-Mn (lower in r²SCAN+rVV10 than its usual form), rhombohedral Sb and F₂ molecules.", "The relaxed crystal is itself among the listed phases, one from the Materials Project, and the Materials Project or the COD lists a sample in its space group.", "The band gap is indirect, from Γ to M. The least direct gap lies at Γ."]}, "run_times": {"relaxation_and_ground_state": ["r²SCAN+rVV10 single point, 5 runs (8 atoms, spin-polarised): from 9 s (75 k-points) to 18 s (196 k-points) on 4 vCPUs (AMD EPYC), summing to 70 s.", "r²SCAN+rVV10 single point, 7 runs (spin-polarised): from 9 s (16 atoms, 108 k-points, light settings) to 11 s (8 atoms, 432 k-points) on 16 vCPUs (AMD EPYC), summing to 71 s.", "r²SCAN+rVV10 relaxation, 2 runs (8 atoms, spin-polarised, 6 steps): 9 s (75 k-points) and 14 s (192 k-points) on 16 vCPUs (AMD EPYC).", "r²SCAN+rVV10 single point with band energies (8 atoms, 196 k-points, bands at 59 k-points, spin-polarised): 15 s on 16 vCPUs (AMD EPYC).", "r²SCAN+rVV10 single point with band energies, 2 runs (8 atoms, spin-polarised): 22 s (196 k-points, bands at 13 k-points) and 23 s (32 k-points, bands at 11 k-points) on 4 vCPUs (AMD EPYC).", "r²SCAN+rVV10+SOC single point with band energies, 2 runs (8 atoms, 32 k-points): 32 s (bands at 11 k-points) and 2.1 min (with a search for the band edges over many further k-points) on 16 vCPUs (AMD EPYC).", "Together these used 79 vCPU-minutes."]}}